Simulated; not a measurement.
{"formula": "Ca2Pt2Ga3Sn", "space_group": "Cm", "property": "Bader charges", "method": {"name": "r²SCAN, with Bader's analysis of the density", "program": "our DFT code", "known_error": "In our tests on over 100 crystals, our DFT code's and VASP's mean charges of an element differed by 0.01 e in the median, and by about 0.3 e at most, in perchlorates, where our DFT code's match a calculation with all the electrons."}, "notes": ["Sites are numbered by element in the order of the structure's list, and are given only where an element's atoms differ by 0.05 e or more.", "A Bader charge is not an oxidation state: in a salt it's usually smaller, and in an alloy it also counts how the atoms share the space.", "Our own script averages the atoms' charges, and gives any maximum of the density on a bond between two like atoms of a non-metal or metalloid to those atoms.", "Electrons between the atoms, as in an electride, count as an atom's unless the density has a maximum there.", "The values leave out spin–orbit coupling."], "structure": {"cell": {"a": 10.451, "b": 4.306, "c": 7.087, "beta": 90.29}, "sites": [["Ca", "2a", 0, 0, 0], ["Ca", "2a", 0.145, 0, 0.5268], ["Pt", "2a", 0.2779, 0, 0.0144], ["Pt", "2a", 0.8579, 0, 0.531], ["Ga", "2a", 0.4244, 0, 0.7192], ["Ga", "2a", 0.7131, 0, 0.8275], ["Ga", "2a", 0.7211, 0, 0.2159], ["Sn", "2a", 0.4371, 0, 0.319]], "relaxed_in": "r²SCAN", "starting_structure": "a calculated one from the Open Quantum Materials Database"}, "values": {"mean_charges_e": {"Ca": 1.39, "Pt": -1.57, "Ga": 0.11, "Sn": 0.03}, "charges_of_unlike_sites_e": {"Ga1": 0.07, "Ga2": 0.1, "Ga3": 0.15}, "mean_basin_volumes_Å3": {"Ca": 13.5, "Pt": 26.1, "Ga": 18.5, "Sn": 24.8}}, "ground_state": {"method": "r²SCAN", "program": "our DFT code", "energy_above_hull_meV_per_atom": 8, "magnetic_order": "none"}, "run_times": {"this_property": ["Our DFT code, r²SCAN single point with Bader charges (8 atoms, 576 k-points): 20 s on 16 vCPUs (AMD EPYC)."]}}